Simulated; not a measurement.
{"formula": "KNbOBr2Cl2", "space_group": "C2", "property": "one free layer's structure and bands, and the energy to peel it off the crystal", "method": {"name": "r²SCAN+rVV10, with HSE06 for the gap that is marked so", "program": "dft", "known_error": "In our tests its exfoliation energies lay within the wide scatter of measurements for three crystals and 35% under the one measurement for a fourth, the gaps of 11 monolayers were on average a fifth narrower than tunnelling spectra give on a substrate (which itself narrows them), and the ionisation energies of three dichalcogenides were within 0.15 eV of the usual values on a substrate, so that with the narrow gaps their affinities came out 0.4 to 0.6 eV too large, while wide-gap BN's ionisation energy was 1.5 eV too small. Those tests were all without HSE06."}, "notes": ["The layer's values leave out spin–orbit coupling.", "The shortest contact between the crystal's layers is Br–Br.", "The layer was relaxed with about 14 Å of vacuum between its images, keeping its symmetry, and wasn't tested for distortions or unstable vibrations. Its cell is converged to about 0.3% by its stress, with any steps made between relaxations in fixed cells.", "The space group and the ground state are the bulk crystal's, as are the sizes of the errors in the later notes, though their warnings about the method hold for the layer too.", "The remaining notes are on the crystal's structure and ground state.", "The gap of a halide in r²SCAN+rVV10 is typically 25 to 35% too narrow, by our tests."], "caution": "Some of these results are doubtful; see the notes after them.", "values": {"exfoliation_energy_meV_per_Å2": 12.2, "exfoliation_energy_meV_per_atom": 51, "exfoliation_energy_from_a_better_stacking_meV_per_Å2": 12.8, "layer_band_gap_eV": 2.3, "layer_gap_is_direct": true, "layer_valence_top_at": "Γ", "layer_conduction_bottom_at": "Γ", "layer_band_gap_hse06_eV": 3.08, "layer_ionisation_energy_eV": 7.66, "layer_electron_affinity_eV": 5.36, "layer_magnetic_order": "none", "layer_thickness_between_outermost_nuclei_Å": 3.75, "layer_strain_when_freed_percent": {"least": 0.0, "greatest": 0.3}, "layer_spacing_in_the_crystal_Å": 6.2, "shortest_contact_between_layers_Å": 3.73}, "structure": {"free_layer": {"layer_group_in_its_standard_setting": "p211", "cell": {"a": 3.994, "b": 7.305, "gamma": 90.0}, "columns": ["element", "x", "y", "height_Å"], "atoms": [["K", 0.2189, 0.0, 0.0], ["Nb", 0.781, 0.5, 0.0], ["O", 0.2219, 0.5, 0.0], ["Br", 0.713, 0.2661, -1.875], ["Br", 0.713, 0.7339, 1.875], ["Cl", 0.7142, 0.7411, -1.607], ["Cl", 0.7142, 0.2589, 1.607]], "relaxed_in": "r²SCAN+rVV10"}, "bulk_crystal": {"cell": {"a": 12.836, "b": 3.995, "c": 7.286, "beta": 104.86}, "sites": [["K", "2a", 0, 0, 0], ["Nb", "2b", 0, 0.4383, 0.5], ["O", "2b", 0, 0.9973, 0.5], ["Br", "4c", 0.1475, 0.5066, 0.3265], ["Cl", "4c", 0.1326, 0.5045, 0.798]], "relaxed_in": "r²SCAN+rVV10", "starting_structure": "a calculated one from the Open Quantum Materials Database"}}, "ground_state": {"method": "r²SCAN+rVV10", "program": "dft", "energy_above_hull_meV_per_atom": 5, "magnetic_order": "none"}, "notes_on_the_results": {"notes": ["By an estimate from runs of rigid layers, the crystal would gain 0.6 meV/Å² by sliding its layers to another stacking.", "Where the edges lie is less sure than the gap, since other valleys may come close.", "In HSE06, by the DFT code, at the same positions and without spin–orbit coupling, the layer's gap is 3.08 eV, direct or nearly so. The crystal's gap in HSE06 is 2.97 eV."]}, "run_times": {"this_property": ["r²SCAN+rVV10 single point, 8 runs (7 atoms): from 14 s (24 k-points, cell with vacuum) to 35 s (120 k-points) on 4 vCPUs (Intel Xeon), summing to 2.6 min.", "r²SCAN+rVV10 relaxation in a fixed cell, 4 runs (7 atoms, 24 k-points, cell with vacuum): from 6 s (6 steps) to 7 s (4 steps) on 16 vCPUs, summing to 26 s.", "r²SCAN+rVV10 single point with band energies (7 atoms, 24 k-points, bands at 53 k-points, cell with vacuum): 14 s on 16 vCPUs (Intel Xeon).", "r²SCAN+rVV10 single point with band energies (7 atoms, 24 k-points, bands at 30 k-points, cell with vacuum): 34 s on 4 vCPUs (Intel Xeon).", "HSE06 single point with band energies, 2 runs (7 atoms): 16 s (64 k-points, bands at 2 k-points) and 22 s (18 k-points, bands at 5 k-points, cell with vacuum) on 16 vCPUs (Intel Xeon).", "Together these used 33 vCPU-minutes."]}}